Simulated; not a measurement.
{"formula": "Nb2Ru5Si", "space_group": "Pbam", "property": "electric field gradients and quadrupole couplings", "method": {"name": "r²SCAN", "program": "dft", "known_error": "In our tests on 74 crystals, 83 quadrupole couplings of various elements lay typically 10% from the measured ones, and within 25% four times in five, though small ones can be far off."}, "notes": ["The gradients are for atoms at rest. Vzz is the tensor's principal value of largest size. A coupling is the size of eQVzz/h, for the isotope's tabulated quadrupole moment Q (Stone, IAEA, INDC(NDS)-0833, 2021). A site's number counts its element's sites in the structure's order."], "caution": "Some of these results are doubtful; see the notes after them.", "values": {"sites": {"Nb": {"Vzz_1e21_V_per_m2": -2.16, "asymmetry": 0.45, "Vzz_axis": "at 51° to its shortest bond (to Ru)", "isotope": "93Nb", "quadrupole_coupling_size_MHz": 16.7, "highest_NQR_line_MHz": 2.74}, "Ru1": {"Vzz_1e21_V_per_m2": 9.23, "asymmetry": 0.03, "isotope": "101Ru", "quadrupole_coupling_size_MHz": 103, "highest_NQR_line_MHz": 30.8}, "Ru2": {"Vzz_1e21_V_per_m2": -2.97, "asymmetry": 0.15, "isotope": "101Ru", "quadrupole_coupling_size_MHz": 33.1, "highest_NQR_line_MHz": 9.87}, "Ru3": {"Vzz_1e21_V_per_m2": 5.84, "asymmetry": 0.58, "isotope": "101Ru", "quadrupole_coupling_size_MHz": 64.9, "highest_NQR_line_MHz": 18.4}, "Si": {"Vzz_1e21_V_per_m2": 2.38, "asymmetry": 0.5}}}, "structure": {"cell": {"a": 5.367, "b": 10.42, "c": 4.081}, "sites": [["Nb", "4g", 0.165, 0.1392, 0], ["Ru", "2b", 0, 0, 0.5], ["Ru", "4g", 0.176, 0.3934, 0], ["Ru", "4h", 0.0958, 0.7413, 0.5], ["Si", "2d", 0, 0.5, 0.5]], "relaxed_in": "r²SCAN", "starting_structure": "a guess, made by putting other elements into another crystal's structure, and relaxing or resizing it with learned potentials"}, "ground_state": {"method": "r²SCAN", "program": "dft", "energy_above_hull_meV_per_atom": 0, "magnetic_order": "none"}, "notes_on_the_results": {"notes": ["At Nb, a coarser mesh of k-points changes the gradient by 5%.", "By Löwdin's projections, Nb's d orbitals hold 4.11 electrons, and dxy + dx²−y² − (dxz + dyz)/2 − dz² is −0.09, with z along the axis of Vzz. These counts move charge from anions to cations, so they compare only between sites with like neighbours, and to about 0.03 electron. A positive imbalance makes Vzz more positive, but uneven p orbitals, which aren't counted, often outweigh it.", "At Ru1, Ru2, Ru3 and Si, a coarser mesh of k-points may change the gradient by up to a quarter, or by 0.04 × 10²¹ V/m² where it is small."]}, "run_times": {"this_property": ["r²SCAN single point with electric field gradients, 2 runs (16 atoms): 14 s (378 k-points) and 24 s (768 k-points) on 16 vCPUs (AMD EPYC).", "r²SCAN single point (16 atoms, 378 k-points): 18 s on 16 vCPUs (AMD EPYC).", "Together these used 15 vCPU-minutes."]}}